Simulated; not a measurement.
{"formula": "ZnMn2Cl6", "space_group": "C2/c", "property": "relaxed structure and formation energy", "method": {"name": "r²SCAN+U+rVV10 (U = 1.7 eV on Mn)", "program": "dft", "known_error": "On oxides and halides with a U in our tests, it missed measured formation enthalpies by 0.03 eV per atom and volumes by 2% on average. Its competing phases and elements may have used any of our builds. Put on one zero, their energies agreed within 0.13 meV per atom in nine of ten, but about one magnetic run in fifty ended in another state."}, "notes": ["DFT took every step of the relaxation. No distortion of lower symmetry was looked for, except any that an order of spins or orbitals brings, so the crystal may be unstable against one.", "The hull is built from a list of measured and predicted phases of these elements, in the same method. Most of those were relaxed by a learned potential and then loosely by DFT, which in a few left the potential's cell as it was.", "The energies of the metals with a U, and of O₂, F₂ and Cl₂, each have a shift that is fitted to measured formation enthalpies.", "A label such as Cl1 counts that element's sites, in the structure's order.", "The formation energy is relative to hcp Zn, Mn's fitted energy and Cl₂'s fitted energy.", "Our list of phases has no other structure of this formula, so none was compared.", "Its gap is called direct or indirect in the zone of the magnetic cell, which is twice as large as the crystal's primitive cell and folds its bands.", "In our tests on five chlorides and bromides, the gap in r²SCAN with a U was up to 1.5 eV too narrow.", "r²SCAN+U+rVV10 can choose the wrong magnetic order, or give one to a crystal that really has none."], "caution": "Some of these results are doubtful; see the notes after them.", "structure": {"cell": {"a": 11.613, "b": 15.383, "c": 5.22, "beta": 118.17}, "sites": [["Zn", "4e", 0, 0.1679, 0.25], ["Mn", "8f", 0.1418, 0.4022, 0.159], ["Cl", "8f", 0.1274, 0.0788, 0.6261], ["Cl", "8f", 0.1285, 0.2467, 0.1199], ["Cl", "8f", 0.114, 0.422, 0.621]], "relaxed_in": "r²SCAN+U+rVV10 (U = 1.7 eV on Mn)", "before_relaxation": {"source": "a calculated one from the Alexandria database", "space_group": "C2/c", "cell": {"a": 13.666, "b": 13.589, "c": 6.566, "beta": 114.9}, "sites": [["Zn", "4e", 0, 0.2034, 0.25], ["Mn", "8f", 0.217, 0.4176, 0.3797], ["Cl", "8f", 0.101, 0.1074, 0.556], ["Cl", "8f", 0.112, 0.2911, 0.1377], ["Cl", "8f", 0.1728, 0.4276, 0.6908]]}}, "values": {"formation_energy_eV_per_atom": -1.492, "energy_above_hull_meV_per_atom": 48, "band_gap_eV": 4.08, "gap_is_direct": false, "least_direct_gap_eV": 4.13, "density_g_per_cm3": 3.13, "volume_Å3_per_atom": 22.83, "magnetic_order": "antiferromagnetic", "kind_of_order_is_decided_in_this_method": true, "net_moment_μB_per_formula_unit": 0.0, "dimensions_of_bonding": 3, "is_polar": false, "nearest_neighbours_Å": {"Zn–Cl": 2.26, "Mn–Cl": 2.38}, "neighbours": {"Zn": "4 Cl (2 at 2.26 and 2 at 2.28 Å) [ZnCl₄ tetrahedron, angles 106 to 115°]", "Mn": "6 Cl at 2.38 to 2.72 Å [MnCl₆ octahedron, uneven bonds, angles 77 to 100°]", "Cl1": "1 Zn at 2.28 Å and 1 Mn at 2.38 Å (Zn–Cl–Mn 117°)", "Cl2": "1 Zn at 2.26 Å and 1 Mn at 2.40 Å (Zn–Cl–Mn 122°)", "Cl3": "4 Mn at 2.60 to 2.72 Å"}, "shortest_distances_of_other_pairs_Å": {"Mn–Mn": 3.83, "Zn–Mn": 3.98}, "lowest_mixture_of_other_formulas": [{"formula": "MnCl2", "space_group": "R-3m", "share_of_atoms": 0.667, "formation_energy_eV_per_atom": -1.635, "structure_is_from": "the Materials Project"}, {"formula": "ZnCl2", "space_group": "P4_2/nmc", "share_of_atoms": 0.333, "formation_energy_eV_per_atom": -1.349, "structure_is_from": "the Materials Project"}], "energy_above_that_mixture_meV_per_atom": 48}, "notes_on_the_results": {"notes": ["The crystal's relaxation moved far from the starting structure.", "Through its 4 Cl, Zn shares corners with 4 Mn. Through its 6 Cl, Mn shares edges with 5 Mn, and corners with 2 Zn and 2 Mn (Mn–Cl–Mn 162°).", "Started from a learned potential's guess instead, DFT relaxes the crystal into another form, which isn't clearly lower.", "Occupations of the d shells' natural orbitals, out of 1 for each spin, with U = 1.7 eV on Mn: Mn, majority 1.00 × 3, 0.99 × 2 and minority 0.10, 0.08, 0.03 × 2, 0.02."]}, "run_times": {"relaxation_and_ground_state": ["The learned potential PET-OMat, first guess at the structure, which DFT may not use (18 atoms): 13 s on 4 vCPUs (AMD EPYC).", "r²SCAN+U+rVV10 single point, 45 runs (spin-polarised): from 3 s (18 atoms, 32 k-points, light settings) to 35 s (36 atoms, 36 k-points, light settings) on 16 vCPUs, summing to 10 min.", "r²SCAN+U+rVV10 relaxation, 12 runs (18 atoms, spin-polarised): from 7 s (36 k-points, 3 steps) to 42 s (108 k-points, 2 steps) on 16 vCPUs, summing to 4.8 min.", "r²SCAN+U+rVV10 single point with band energies, 2 runs (36 atoms, 48 k-points, spin-polarised): 95 s (bands at 18 k-points) and 2.8 min (bands at 56 k-points) on 16 vCPUs (Intel Xeon).", "Together these used 5.2 vCPU-hours."]}}